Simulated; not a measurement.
{"formula": "Fe8SiO12", "space_group": "P2_1/m", "property": "refractive index and optical absorption", "method": {"name": "r²SCAN+U by independent particles, moved to HSE06's gap, without excitons, local fields, phonons or spin–orbit coupling", "program": "dft", "known_error": "We have no test on magnets, and in our tests on 54 other crystals with direct gaps over 1.2 eV, it missed the refractive index measured below the gap by 3% on average."}, "notes": ["In a magnet one shift for all transitions is crude, and those within an ion's own shell, which colour many such crystals, are missing.", "The onsets share the error of HSE06's gap. In our tests on 44 magnetic insulators of 3d metals, HSE06 missed the measured gap, mostly an edge of absorption, by 0.7 eV on average, and was usually too wide.", "The remaining notes are on the crystal's structure and ground state.", "In our tests on oxides, the gap in r²SCAN with a U missed measured ones by 0.5 eV on average, and was about as often too wide as too narrow.", "r²SCAN+U can choose the wrong magnetic order, or give one to a crystal that really has none."], "structure": {"cell": {"a": 8.355, "b": 5.915, "c": 8.999, "beta": 90.26}, "sites": [["Fe", "2a", 0, 0, 0], ["Fe", "2e", 0.1371, 0.25, 0.6783], ["Fe", "2e", 0.3817, 0.25, 0.9898], ["Fe", "2e", 0.7523, 0.25, 0.8363], ["Fe", "2e", 0.7545, 0.25, 0.1625], ["Fe", "2e", 0.7832, 0.25, 0.4985], ["Fe", "4f", 0.4949, 0.0166, 0.3352], ["Si", "2e", 0.1314, 0.25, 0.3295], ["O", "2e", 0.0074, 0.25, 0.1863], ["O", "2e", 0.0273, 0.25, 0.4852], ["O", "2e", 0.5081, 0.25, 0.1667], ["O", "2e", 0.5124, 0.25, 0.8187], ["O", "2e", 0.5291, 0.25, 0.5077], ["O", "2e", 0.9962, 0.25, 0.8406], ["O", "4f", 0.2444, 0.0226, 0.3314], ["O", "4f", 0.2487, 0.5068, 0.9891], ["O", "4f", 0.2618, 0.5119, 0.6744]], "relaxed_in": "r²SCAN+U (U = 2.5 eV on Fe)", "starting_structure": "a calculated one from the Materials Project"}, "values": {"refractive_index_at_long_wavelengths": 2.31, "electronic_permittivity": 5.39, "refractive_index_at_589_nm": 2.17, "refractive_index_at_589_nm_by_polarisation": {"along b": 1.38, "at 43° from a": 2.36, "at 43° from c": 2.78}, "birefringence_at_long_wavelengths": 0.429, "birefringence_at_589_nm": 1.402, "abbe_number": null, "onset_of_direct_absorption_at_1_per_μm_eV": 1.46, "onset_above_band_gap_eV": 0.0, "onset_of_direct_absorption_at_10_per_μm_eV": 1.47, "direct_absorption_at_589_nm_per_μm": 4.0, "efficiency_of_an_ideal_solar_cell_0.5_μm_thick_by_direct_absorption_percent": 32.1}, "ground_state": {"method": "r²SCAN+U", "program": "dft", "energy_above_hull_meV_per_atom": 8, "magnetic_order": "antiferromagnetic"}, "notes_on_the_results": {"notes": ["Every transition is moved up by 0.65 eV, which makes the least direct gap 1.46 eV, as in HSE06. That is also its band gap.", "The transition across r²SCAN+U's least direct gap is weak: its Kane energy 2|p|²/m is 0.12 eV, as a mean over polarisations. Several states lie at each end, and the Kane energy is summed over those at one end. No transition at that point up to 3.0 eV higher has a mean Kane energy of 1 eV. But absorption is strong just above that gap, so the transition across the least direct gap doesn't describe the edge.", "Some polarisation reaches 1 per μm at 1.46 eV, and at 1.88 eV all of them do, a spread of 0.42 eV. The first polarisation lies along b and the last nearly perpendicular to the ab plane, 90° apart.", "Up to 8 eV, the mean ε₂, smoothed by 0.1 eV, has peaks of 3.3 at 1.5 eV, 1.9 at 2.3 eV, 2.8 at 4.3 eV and 3.8 at 6.3 eV.", "Light of 589 nm lies above the direct gap, so the index there is the real part of a complex one, which we haven't tested and which can change fast with the wavelength. The mean index doesn't rise from 656 nm to 486, where it is 2.25 and 1.96, so it has no Abbe number.", "The mean indices, the absorption, its onsets and the efficiency are from n and k averaged over the three principal polarisations, whose permittivities are the eigenvalues of the complex tensor. The electronic permittivity is the mean of those eigenvalues in the static limit, and so needn't be the mean index squared. At 589 nm the three polarisations have indices of 1.38, 2.36 and 2.78, and coefficients 4πk/λ of 8.9, 1.6 and 1.5 per μm. The onsets that are given for single polarisations are for linear ones, which needn't be these. Where the polarisations differ much, a real film or powder can be far from their mean, depending on its grains' size and orientation.", "Sunlight (AM1.5G) offers 30.5 mA/cm² above the band gap of 1.46 eV, of which a film 500 nm thick on a mirror, with no reflection at its front, absorbs 30.0. With only the radiative loss of a perfect absorber with that gap, a film's efficiency would be 32.1%."]}, "run_times": {"this_property": ["HSE06 single point with band energies (84 atoms, 6 k-points, bands at 3 k-points, spin-polarised): 4.6 min on 32 vCPUs (Intel Xeon).", "r²SCAN+U single point with independent-particle optics (84 atoms, 60 k-points, 30-point k-mesh for the optics, 778 bands, k·p interpolation between the k-points, spin-polarised): 13 min on 16 vCPUs (Intel Xeon).", "r²SCAN+U single point with independent-particle optics (84 atoms, 60 k-points, 1 k-point for the optics, 261 empty bands, spin-polarised): 53 min on 16 vCPUs (Intel Xeon).", "Together these used 20 vCPU-hours."]}}